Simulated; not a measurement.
{"material": "amorphous Ta₀.₆Al₀.₄O₂.₁ on Si", "family": "amorphous insulators on silicon, germanium and other cubic channels", "design": {"channel": "Si", "host": "Ta", "guest": "Al", "share": 0.4, "nitrogen": 0}, "what": "one periodic stack of amorphous Ta₀.₆Al₀.₄O₂.₁ and Si(001), with two interfaces", "formula": "Al15Ta23O96Si88", "method": "A stack is periodic, with two abrupt interfaces on Si(001), and has no native oxide, interlayer, hydrogen or fixed charge. The insulator has just enough extra anions to take the electrons of the faces' cut bonds. The insulator was melted and quenched between the faces by the learned potential PET-MAD, with every mass set to 25 u, under restraints that keep the channel whole, its back bonds free of anions, the anions apart and the film unpolarised. Then r²SCAN relaxed it for up to about eight steps at one k-point, with the channel's inner planes held, and lined up the two sides by the potentials at their atoms. The insulator's edges are medians over 6 cells of the glass alone, which PET-MAD quenched and r²SCAN relaxed. They are from PBE0 with 1/ε∞ of exact exchange, in one snapshot of PET-MAD's zero-point and 300 K vibrations. The channel's edges are HSE06's at r²SCAN's lattice, with the valence edge raised as spin–orbit coupling raises r²SCAN's. The code is our DFT code, but for the channel's lattice and spin–orbit shift and the glass's ε∞, which are VASP's.", "check_against_measurements": {"summary": "This method failed its check, against internal photoemission from one group on 12 channels and photoemission from seven groups on silicon. Between channels, a change in the insulator's conduction edge over the channel's valence edge was 0.68 eV off (root mean square), where 0.5 was allowed and predicting no change gives 0.70. A change of insulator was 0.69 eV off for electrons, against 0.64, and 0.87 for holes, against 0.92. Without silica, both were about twice as far off as predicting no change. Against internal photoemission, the conduction edges of insulators other than silica lay 0.5 eV too low on silicon, on average, and 0.5 eV too high on germanium. Barriers for holes were 0.7 eV too high on average, and Al₂O₃'s and HfO₂'s on silicon 0.9 to 2.3 eV too high. Nine of the alloy channels weren't compared, SiGe among them. The channel's gap, which the barrier for electrons subtracts, is unchecked, as are the density, the permittivity and the bonds.", "properties": {}}, "caveats": ["The potential feels no long-range field, and it sets where the ions near the interface end up, and so the interface's dipole. Melting eight pairs again in r²SCAN moved their mean barriers by up to 0.7 eV, and the standard errors leave that out.", "A stack has a gap if r²SCAN gives it over 0.3 eV at its one k-point. The others are averaged in, and the mean is unsound if they are the majority.", "By our own rule, a cell is partly crystallised if its cations' strongest Bragg peak is over half a perfect crystal's. Glassy ones have 0.15 to 0.4 of it, and some lie between.", "The hybrid's gaps of these glasses can miss those of real films by about 2 eV either way. Silica's is 9.9 eV against a measured 8.9 (Afanas'ev and Stesmans, 2000)."], "against_photoemission": "This very pair wasn't compared. In the check's Ta₂O₅ on Si, the barrier for holes is 0.53 eV above one group's measured value. This design may miss by another amount.", "this_stack": {"electron_barrier_ev": 1.316, "hole_barrier_ev": 3.933, "r2scan_gap_at_one_k_point_ev": 1.267}, "mean_of_all_stacks": {"electron_barrier_ev": 0.922, "hole_barrier_ev": 4.327, "percent_with_a_gap": 100.0}, "partly_crystallised": false, "strongest_bragg_peak_of_the_cations": 0.254, "mean_atom_of_the_channel_faces": {"bonds_to_insulator_anions": 2.062, "bonds_to_insulator_cations": 0.0, "bonds_along_the_face": 0.0, "share_with_under_four_bonds": 0.0}, "largest_force_left_ev_angstrom": 0.116, "quench_ps": 13.8, "structure_from_learned_potential": {"lattice_angstrom": [[10.88, 0.0, 0.0], [0.0, 10.88, 0.0], [0.0, 0.0, 31.452]], "sites_fractional": [["Si", 0.9771, 0.9798, 0.4318], ["Si", 0.2501, 0.2703, 0.4351], ["Si", 0.9694, 0.4646, 0.4263], ["Si", 0.2643, 0.7647, 0.4341], ["Si", 0.4688, 0.9749, 0.4392], ["Si", 0.7672, 0.2587, 0.4287], ["Si", 0.4631, 0.4753, 0.428], ["Si", 0.775, 0.7659, 0.4396], ["Si", 0.121, 0.3689, 0.3861], ["Si", 0.3657, 0.1205, 0.3944], ["Si", 0.1218, 0.8711, 0.3907], ["Si", 0.3663, 0.6257, 0.3883], ["Si", 0.6169, 0.3688, 0.3895], ["Si", 0.8739, 0.1188, 0.3868], ["Si", 0.622, 0.871, 0.3964], ["Si", 0.868, 0.6247, 0.3906], ["Si", 0.9977, 0.2438, 0.3442], ["Si", 0.2466, 0.9991, 0.3476], ["Si", 0.9981, 0.7455, 0.3468], ["Si", 0.2454, 0.4992, 0.345], ["Si", 0.4929, 0.2418, 0.3474], ["Si", 0.7417, 0.9934, 0.3475], ["Si", 0.5018, 0.7502, 0.348], ["Si", 0.744, 0.4984, 0.3469], ["Si", 0.125, 0.125, 0.3027], ["Si", 0.375, 0.375, 0.3027], ["Si", 0.125, 0.625, 0.3027], ["Si", 0.375, 0.875, 0.3027], ["Si", 0.625, 0.125, 0.3027], ["Si", 0.875, 0.375, 0.3027], ["Si", 0.625, 0.625, 0.3027], ["Si", 0.875, 0.875, 0.3027], ["Si", 0.0, 0.0, 0.2594], ["Si", 0.25, 0.25, 0.2594], ["Si", 0.0, 0.5, 0.2594], ["Si", 0.25, 0.75, 0.2594], ["Si", 0.5, 0.0, 0.2594], ["Si", 0.75, 0.25, 0.2594], ["Si", 0.5, 0.5, 0.2594], ["Si", 0.75, 0.75, 0.2594], ["Si", 0.125, 0.375, 0.2162], ["Si", 0.375, 0.125, 0.2162], ["Si", 0.125, 0.875, 0.2162], ["Si", 0.375, 0.625, 0.2162], ["Si", 0.625, 0.375, 0.2162], ["Si", 0.875, 0.125, 0.2162], ["Si", 0.625, 0.875, 0.2162], ["Si", 0.875, 0.625, 0.2162], ["Si", 0.0, 0.25, 0.173], ["Si", 0.25, 0.0, 0.173], ["Si", 0.0, 0.75, 0.173], ["Si", 0.25, 0.5, 0.173], ["Si", 0.5, 0.25, 0.173], ["Si", 0.75, 0.0, 0.173], ["Si", 0.5, 0.75, 0.173], ["Si", 0.75, 0.5, 0.173], ["Si", 0.125, 0.125, 0.1297], ["Si", 0.375, 0.375, 0.1297], ["Si", 0.125, 0.625, 0.1297], ["Si", 0.375, 0.875, 0.1297], ["Si", 0.625, 0.125, 0.1297], ["Si", 0.875, 0.375, 0.1297], ["Si", 0.625, 0.625, 0.1297], ["Si", 0.875, 0.875, 0.1297], ["Si", 0.0007, 0.0017, 0.086], ["Si", 0.2471, 0.2533, 0.0852], ["Si", 0.0012, 0.4982, 0.0869], ["Si", 0.2523, 0.7503, 0.0857], ["Si", 0.4978, 0.0034, 0.088], ["Si", 0.7512, 0.2526, 0.0872], ["Si", 0.497, 0.5015, 0.0855], ["Si", 0.751, 0.7531, 0.088], ["Si", 0.1185, 0.3737, 0.041], ["Si", 0.3768, 0.1295, 0.044], ["Si", 0.135, 0.8863, 0.0432], ["Si", 0.3796, 0.6294, 0.0401], ["Si", 0.6287, 0.3793, 0.0441], ["Si", 0.879, 0.1321, 0.0443], ["Si", 0.6276, 0.8809, 0.047], ["Si", 0.888, 0.6393, 0.0466], ["Si", 0.9925, 0.2492, 0.9943], ["Si", 0.2872, 0.9801, 0.9994], ["Si", 0.028, 0.7472, 0.0016], ["Si", 0.2199, 0.5288, 0.0025], ["Si", 0.5241, 0.2311, 0.0025], ["Si", 0.7312, 0.0255, 0.0061], ["Si", 0.5034, 0.7721, 0.0006], ["Si", 0.7397, 0.5363, 0.01], ["O", 0.4734, 0.2754, 0.9561], ["Al", 0.9621, 0.9736, 0.7245], ["O", 0.9651, 0.4434, 0.6249], ["O", 0.6546, 0.3529, 0.5207], ["O", 0.2806, 0.4502, 0.6257], ["O", 0.8355, 0.052, 0.6281], ["Al", 0.7951, 0.6933, 0.5391], ["Ta", 0.413, 0.0641, 0.5403], ["O", 0.3583, 0.3501, 0.798], ["O", 0.299, 0.8345, 0.8455], ["O", 0.1398, 0.0512, 0.873], ["O", 0.3681, 0.864, 0.4478], ["O", 0.0326, 0.0396, 0.4749], ["O", 0.506, 0.522, 0.4751], ["Ta", 0.618, 0.5965, 0.9327], ["O", 0.9862, 0.8059, 0.9554], ["Ta", 0.8811, 0.9617, 0.5799], ["O", 0.8212, 0.9309, 0.7027], ["O", 0.6266, 0.1267, 0.9916], ["O", 0.1107, 0.4004, 0.8301], ["O", 0.6539, 0.5104, 0.6329], ["Al", 0.5359, 0.1637, 0.6147], ["Ta", 0.4774, 0.4811, 0.6296], ["O", 0.7737, 0.2889, 0.5873], ["O", 0.1501, 0.6172, 0.8233], ["O", 0.4109, 0.2455, 0.5219], ["O", 0.3697, 0.602, 0.8079], ["O", 0.6728, 0.4655, 0.894], ["O", 0.4303, 0.8853, 0.5505], ["O", 0.6022, 0.0907, 0.6609], ["O", 0.5061, 0.3134, 0.6292], ["O", 0.2563, 0.0197, 0.9518], ["O", 0.9862, 0.6911, 0.7371], ["O", 0.0568, 0.164, 0.9593], ["Al", 0.7314, 0.3651, 0.7283], ["O", 0.3623, 0.0179, 0.7819], ["Al", 0.0307, 0.5378, 0.8489], ["O", 0.5722, 0.8687, 0.631], ["O", 0.7122, 0.1015, 0.7392], ["O", 0.9139, 0.5303, 0.8071], ["Ta", 0.493, 0.3934, 0.5174], ["O", 0.368, 0.9571, 0.6901], ["Ta", 0.1258, 0.3961, 0.6055], ["O", 0.7843, 0.9766, 0.9615], ["O", 0.458, 0.475, 0.5662], ["O", 0.8764, 0.8763, 0.4452], ["O", 0.1809, 0.6437, 0.681], ["O", 0.3604, 0.3724, 0.4468], ["Ta", 0.7755, 0.1145, 0.6827], ["O", 0.7493, 0.7074, 0.4849], ["O", 0.8172, 0.5395, 0.5602], ["O", 0.4011, 0.0896, 0.5997], ["O", 0.6006, 0.1379, 0.5632], ["O", 0.2138, 0.4853, 0.7483], ["Ta", 0.513, 0.7764, 0.5867], ["O", 0.0387, 0.2977, 0.7582], ["O", 0.3904, 0.8746, 0.9964], ["Al", 0.172, 0.1262, 0.9237], ["Al", 0.0813, 0.2319, 0.7104], ["Al", 0.5625, 0.065, 0.8459], ["O", 0.2515, 0.4687, 0.9562], ["O", 0.9039, 0.9643, 0.7786], ["Al", 0.2621, 0.7204, 0.808], ["O", 0.1352, 0.0056, 0.7945], ["O", 0.7253, 0.1834, 0.471], ["Ta", 0.7484, 0.1956, 0.5312], ["Ta", 0.8086, 0.3699, 0.9155], ["O", 0.9396, 0.1677, 0.832], ["Ta", 0.8498, 0.6241, 0.7618], ["Al", 0.766, 0.0491, 0.9132], ["O", 0.8813, 0.9739, 0.8836], ["O", 0.5495, 0.6832, 0.8766], ["O", 0.8015, 0.3293, 0.7775], ["Al", 0.1288, 0.7443, 0.7205], ["O", 0.591, 0.4865, 0.8112], ["Ta", 0.0878, 0.1404, 0.5206], ["O", 0.1328, 0.5178, 0.5604], ["Al", 0.488, 0.568, 0.8431], ["Ta", 0.9239, 0.7858, 0.9002], ["Ta", 0.28, 0.9988, 0.8365], ["O", 0.0406, 0.5005, 0.4713], ["Ta", 0.2462, 0.4901, 0.6918], ["O", 0.4183, 0.4986, 0.6881], ["O", 0.5889, 0.2127, 0.8288], ["O", 0.6224, 0.9623, 0.8085], ["O", 0.2478, 0.0595, 0.5268], ["O", 0.7842, 0.017, 0.5362], ["O", 0.0371, 0.011, 0.5632], ["O", 0.5809, 0.8855, 0.7222], ["O", 0.7528, 0.7553, 0.9061], ["O", 0.1333, 0.3497, 0.6741], ["O", 0.6396, 0.645, 0.9959], ["O", 0.9194, 0.3938, 0.8722], ["Al", 0.5229, 0.9485, 0.6754], ["O", 0.4995, 0.033, 0.4849], ["O", 0.6268, 0.9854, 0.8914], ["O", 0.7536, 0.758, 0.7759], ["O", 0.8513, 0.7971, 0.5811], ["O", 0.8665, 0.3657, 0.4422], ["O", 0.6385, 0.7068, 0.558], ["O", 0.7576, 0.209, 0.909], ["O", 0.1, 0.9031, 0.7097], ["O", 0.9601, 0.1241, 0.7019], ["O", 0.9745, 0.6262, 0.8917], ["O", 0.9245, 0.2165, 0.5265], ["Ta", 0.9903, 0.9989, 0.8308], ["O", 0.4073, 0.4548, 0.874], ["Ta", 0.3653, 0.3783, 0.9243], ["O", 0.4283, 0.655, 0.6162], ["Ta", 0.7982, 0.4445, 0.6066], ["O", 0.7707, 0.5149, 0.9582], ["O", 0.2419, 0.7906, 0.7577], ["O", 0.2119, 0.7021, 0.479], ["O", 0.4866, 0.513, 0.9502], ["O", 0.41, 0.0688, 0.8642], ["Ta", 0.2609, 0.9811, 0.7342], ["Al", 0.604, 0.8269, 0.8995], ["Al", 0.2453, 0.4723, 0.8042], ["O", 0.1208, 0.635, 0.9896], ["O", 0.0122, 0.8286, 0.8488], ["O", 0.7801, 0.2879, 0.6815], ["O", 0.2565, 0.2563, 0.9088], ["O", 0.1304, 0.2585, 0.5736], ["O", 0.9669, 0.7039, 0.521], ["O", 0.5392, 0.7732, 0.9477], ["Ta", 0.9501, 0.3242, 0.8067], ["O", 0.9003, 0.3382, 0.9674], ["O", 0.7736, 0.5224, 0.7233], ["Ta", 0.5268, 0.3371, 0.7939], ["Ta", 0.7048, 0.9288, 0.758], ["Ta", 0.0962, 0.6101, 0.511], ["O", 0.2053, 0.1342, 0.7194], ["O", 0.5768, 0.3316, 0.7377], ["O", 0.1702, 0.2451, 0.4782]]}, "structure_after_r2scan": {"lattice_angstrom": [[10.88, 0.0, 0.0], [0.0, 10.88, 0.0], [0.0, 0.0, 31.452]], "sites_fractional": [["Si", 0.9775, 0.9814, 0.4292], ["Si", 0.255, 0.2735, 0.435], ["Si", 0.9693, 0.4653, 0.4255], ["Si", 0.2664, 0.7664, 0.4325], ["Si", 0.4709, 0.9757, 0.4375], ["Si", 0.7677, 0.2602, 0.4266], ["Si", 0.4673, 0.4809, 0.4269], ["Si", 0.7757, 0.7695, 0.4369], ["Si", 0.1237, 0.3712, 0.3864], ["Si", 0.3672, 0.1224, 0.3945], ["Si", 0.1229, 0.8721, 0.3899], ["Si", 0.3668, 0.6272, 0.3872], ["Si", 0.6172, 0.3708, 0.3888], ["Si", 0.8747, 0.1213, 0.3852], ["Si", 0.6229, 0.8733, 0.3953], ["Si", 0.8695, 0.6259, 0.3902], ["Si", 0.0003, 0.2461, 0.3438], ["Si", 0.248, 0.0003, 0.3471], ["Si", 0.999, 0.7461, 0.3462], ["Si", 0.2464, 0.4996, 0.3444], ["Si", 0.4933, 0.2429, 0.3469], ["Si", 0.7429, 0.9943, 0.3464], ["Si", 0.503, 0.7516, 0.3472], ["Si", 0.7457, 0.4992, 0.3464], ["Si", 0.125, 0.125, 0.3027], ["Si", 0.375, 0.375, 0.3027], ["Si", 0.125, 0.625, 0.3027], ["Si", 0.375, 0.875, 0.3027], ["Si", 0.625, 0.125, 0.3027], ["Si", 0.875, 0.375, 0.3027], ["Si", 0.625, 0.625, 0.3027], ["Si", 0.875, 0.875, 0.3027], ["Si", 0.0, 0.0, 0.2594], ["Si", 0.25, 0.25, 0.2594], ["Si", 0.0, 0.5, 0.2594], ["Si", 0.25, 0.75, 0.2594], ["Si", 0.5, 0.0, 0.2594], ["Si", 0.75, 0.25, 0.2594], ["Si", 0.5, 0.5, 0.2594], ["Si", 0.75, 0.75, 0.2594], ["Si", 0.125, 0.375, 0.2162], ["Si", 0.375, 0.125, 0.2162], ["Si", 0.125, 0.875, 0.2162], ["Si", 0.375, 0.625, 0.2162], ["Si", 0.625, 0.375, 0.2162], ["Si", 0.875, 0.125, 0.2162], ["Si", 0.625, 0.875, 0.2162], ["Si", 0.875, 0.625, 0.2162], ["Si", 0.0, 0.25, 0.173], ["Si", 0.25, 0.0, 0.173], ["Si", 0.0, 0.75, 0.173], ["Si", 0.25, 0.5, 0.173], ["Si", 0.5, 0.25, 0.173], ["Si", 0.75, 0.0, 0.173], ["Si", 0.5, 0.75, 0.173], ["Si", 0.75, 0.5, 0.173], ["Si", 0.125, 0.125, 0.1297], ["Si", 0.375, 0.375, 0.1297], ["Si", 0.125, 0.625, 0.1297], ["Si", 0.375, 0.875, 0.1297], ["Si", 0.625, 0.125, 0.1297], ["Si", 0.875, 0.375, 0.1297], ["Si", 0.625, 0.625, 0.1297], ["Si", 0.875, 0.875, 0.1297], ["Si", 0.0025, 0.0004, 0.0856], ["Si", 0.2489, 0.2509, 0.0851], ["Si", 0.0031, 0.4964, 0.0866], ["Si", 0.2538, 0.7485, 0.0854], ["Si", 0.4995, 0.0015, 0.0875], ["Si", 0.7533, 0.2504, 0.0869], ["Si", 0.4989, 0.5001, 0.0854], ["Si", 0.7527, 0.7512, 0.0876], ["Si", 0.1212, 0.371, 0.0404], ["Si", 0.378, 0.1269, 0.0429], ["Si", 0.1365, 0.8843, 0.0423], ["Si", 0.3824, 0.6275, 0.0396], ["Si", 0.6301, 0.3763, 0.0436], ["Si", 0.8817, 0.1306, 0.0432], ["Si", 0.6298, 0.8787, 0.0461], ["Si", 0.8906, 0.6374, 0.0457], ["Si", 0.9969, 0.2467, 0.9932], ["Si", 0.2892, 0.9766, 0.9982], ["Si", 0.033, 0.7422, 0.0009], ["Si", 0.2239, 0.525, 0.0022], ["Si", 0.5267, 0.228, 0.0019], ["Si", 0.7337, 0.0238, 0.0054], ["Si", 0.5048, 0.7709, 1.0], ["Si", 0.7431, 0.5319, 0.0098], ["O", 0.4735, 0.272, 0.9556], ["Al", 0.9656, 0.9702, 0.7225], ["O", 0.9647, 0.4438, 0.6217], ["O", 0.6486, 0.3461, 0.5165], ["O", 0.2822, 0.444, 0.6236], ["O", 0.8365, 0.0503, 0.6254], ["Al", 0.7965, 0.6951, 0.5355], ["Ta", 0.4127, 0.061, 0.5381], ["O", 0.3636, 0.3445, 0.7961], ["O", 0.3035, 0.8308, 0.8425], ["O", 0.1443, 0.0469, 0.8708], ["O", 0.3699, 0.8655, 0.4465], ["O", 0.0355, 0.0418, 0.4721], ["O", 0.5123, 0.5275, 0.4736], ["Ta", 0.6204, 0.5915, 0.9324], ["O", 0.9909, 0.8001, 0.9542], ["Ta", 0.8825, 0.9594, 0.5772], ["O", 0.8253, 0.9271, 0.7005], ["O", 0.6292, 0.1244, 0.99], ["O", 0.1149, 0.3951, 0.8277], ["O", 0.6545, 0.5101, 0.629], ["Al", 0.5371, 0.1591, 0.6126], ["Ta", 0.4789, 0.4767, 0.6259], ["O", 0.7718, 0.2909, 0.5833], ["O", 0.1545, 0.6118, 0.8212], ["O", 0.4107, 0.2392, 0.5198], ["O", 0.3743, 0.5985, 0.8056], ["O", 0.6764, 0.461, 0.8931], ["O", 0.4275, 0.8815, 0.5487], ["O", 0.6038, 0.0856, 0.659], ["O", 0.5093, 0.3094, 0.6272], ["O", 0.2574, 0.0148, 0.9503], ["O", 0.9895, 0.685, 0.7334], ["O", 0.0599, 0.1616, 0.9575], ["Al", 0.7343, 0.3604, 0.7267], ["O", 0.3662, 0.0133, 0.7792], ["Al", 0.0344, 0.5327, 0.847], ["O", 0.5719, 0.8638, 0.6288], ["O", 0.7157, 0.096, 0.737], ["O", 0.92, 0.5265, 0.8043], ["Ta", 0.4877, 0.3898, 0.5126], ["O", 0.3706, 0.9503, 0.6881], ["Ta", 0.126, 0.3967, 0.6024], ["O", 0.7873, 0.9732, 0.9608], ["O", 0.4572, 0.4676, 0.5629], ["O", 0.8768, 0.8799, 0.4437], ["O", 0.1845, 0.6394, 0.6783], ["O", 0.3674, 0.3749, 0.449], ["Ta", 0.7779, 0.1101, 0.6804], ["O", 0.747, 0.7124, 0.4823], ["O", 0.8177, 0.5388, 0.555], ["O", 0.4016, 0.087, 0.5975], ["O", 0.6019, 0.1328, 0.5614], ["O", 0.2211, 0.4802, 0.7463], ["Ta", 0.5131, 0.7735, 0.584], ["O", 0.0409, 0.2928, 0.7561], ["O", 0.3911, 0.8701, 0.9933], ["Al", 0.1749, 0.1218, 0.9222], ["Al", 0.0836, 0.2286, 0.708], ["Al", 0.5703, 0.0609, 0.8446], ["O", 0.2541, 0.4611, 0.956], ["O", 0.908, 0.9604, 0.7766], ["Al", 0.2655, 0.7158, 0.8057], ["O", 0.1396, 0.0006, 0.7924], ["O", 0.7272, 0.1793, 0.4682], ["Ta", 0.7467, 0.192, 0.5281], ["Ta", 0.8135, 0.3663, 0.9143], ["O", 0.9424, 0.163, 0.8299], ["Ta", 0.8547, 0.6181, 0.759], ["Al", 0.7721, 0.0453, 0.9125], ["O", 0.8874, 0.9708, 0.8822], ["O", 0.5525, 0.6798, 0.8756], ["O", 0.8034, 0.3255, 0.7763], ["Al", 0.132, 0.7396, 0.7176], ["O", 0.594, 0.4832, 0.8108], ["Ta", 0.0886, 0.1394, 0.5184], ["O", 0.1339, 0.5198, 0.5587], ["Al", 0.4895, 0.565, 0.8423], ["Ta", 0.9286, 0.7822, 0.8991], ["Ta", 0.2856, 0.9953, 0.8343], ["O", 0.041, 0.5011, 0.4705], ["Ta", 0.2489, 0.4854, 0.6893], ["O", 0.421, 0.4968, 0.6845], ["O", 0.594, 0.2091, 0.8276], ["O", 0.6295, 0.9598, 0.8065], ["O", 0.2476, 0.0562, 0.5244], ["O", 0.7835, 0.0132, 0.534], ["O", 0.0377, 0.0092, 0.5603], ["O", 0.5849, 0.8806, 0.7203], ["O", 0.758, 0.7517, 0.9042], ["O", 0.1331, 0.3467, 0.672], ["O", 0.6411, 0.6384, 0.9949], ["O", 0.9229, 0.3908, 0.8699], ["Al", 0.5257, 0.9432, 0.6735], ["O", 0.5042, 0.0304, 0.4838], ["O", 0.6341, 0.9802, 0.8896], ["O", 0.7592, 0.7527, 0.773], ["O", 0.8541, 0.7946, 0.5787], ["O", 0.8667, 0.3662, 0.4414], ["O", 0.6415, 0.7081, 0.5561], ["O", 0.7636, 0.2051, 0.9075], ["O", 0.1026, 0.8986, 0.7076], ["O", 0.9632, 0.1201, 0.6996], ["O", 0.9795, 0.6229, 0.8895], ["O", 0.9229, 0.2125, 0.5244], ["Ta", 0.9954, 0.9938, 0.8293], ["O", 0.4056, 0.4531, 0.8722], ["Ta", 0.3668, 0.374, 0.9231], ["O", 0.4277, 0.6499, 0.6121], ["Ta", 0.7987, 0.4463, 0.602], ["O", 0.7724, 0.5086, 0.9577], ["O", 0.2444, 0.7853, 0.7552], ["O", 0.2152, 0.7019, 0.4773], ["O", 0.4875, 0.5093, 0.9484], ["O", 0.4173, 0.0617, 0.862], ["Ta", 0.2632, 0.9769, 0.732], ["Al", 0.6092, 0.8224, 0.8986], ["Al", 0.2508, 0.4673, 0.8024], ["O", 0.1263, 0.6316, 0.9879], ["O", 0.0156, 0.8245, 0.8465], ["O", 0.7829, 0.2828, 0.6801], ["O", 0.2597, 0.251, 0.9067], ["O", 0.1292, 0.2585, 0.5708], ["O", 0.967, 0.7072, 0.5173], ["O", 0.5454, 0.7699, 0.9471], ["Ta", 0.9534, 0.3194, 0.805], ["O", 0.9069, 0.3377, 0.9659], ["O", 0.7775, 0.5167, 0.721], ["Ta", 0.5322, 0.334, 0.7929], ["Ta", 0.7097, 0.9232, 0.7559], ["Ta", 0.0971, 0.6132, 0.509], ["O", 0.2076, 0.13, 0.7169], ["O", 0.5798, 0.329, 0.7364], ["O", 0.1729, 0.248, 0.4778]]}, "definitions": "The barrier for holes is the channel's valence edge less the insulator's, and that for electrons is the insulator's conduction edge less the channel's. By our own rule, the glass's valence edge passes over one filled level for every 20 anions, which in oxides usually puts it 0.2 to 0.7 eV under the highest, and with nitrogen can put it further. Its conduction edge passes over up to as many empty levels that are spread over fewer than ten atoms.", "run_times": ["r²SCAN and HSE06 on the channel's crystal in our DFT code (8 atoms): 26 s on 16 vCPUs (Intel Xeon).", "melt, quench and vibrations of the glass with PET-MAD, 6 runs (105 atoms): 1,544 to 1,998 s each on 4 vCPUs (AMD EPYC, Intel Xeon).", "r²SCAN relaxation of the glass in our DFT code, 6 runs (105 atoms): 143 to 488 s each on 16 vCPUs (AMD EPYC).", "levels of the glass in our DFT code, once with HSE06 and twice with dielectric-dependent PBE0, 6 runs (105 atoms): 181 to 343 s each on 16 vCPUs (AMD EPYC).", "melt and quench of the insulator on the channel with PET-MAD, 10 runs (222 atoms): 1,376 to 5,538 s each on 16 vCPUs (AMD EPYC).", "r²SCAN relaxation of the stack in our DFT code, 10 runs (222 atoms): 93 to 482 s each on 16 vCPUs (AMD EPYC, Intel Xeon)."]}